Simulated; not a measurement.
{"formula": "BiSnBS4", "space_group": "P2_1", "property": "point defect", "of": {"defect": "S vacancy", "site": ["S", "2a", 0.0967, 0.4801, 0.9218]}, "method": {"name": "r²SCAN+rVV10 supercell at one k-point, searched from several starting structures in PBEsol, corrected for its size, and set against HSE06's band edges", "program": "VASP 6.6.1, with our DFT code for the band edges and the permittivity, and pydefect 0.10.1 for the correction", "known_error": "Seven anion vacancies' levels were 0.6 eV from measured ones on average; formation energies were 0.5 eV off for Schottky and Frenkel pairs, nearly all in halides, and a like calculation of neutral oxygen vacancies was 0.8 eV off."}, "notes": ["The remaining notes are on the crystal's structure and ground state.", "Without spin–orbit coupling, the gap in r²SCAN+rVV10 of a compound of Pb, Bi or Po can be far wider than the real one, as it is in PbTe and Bi₂Te₃.", "With spin–orbit coupling a gap in r²SCAN+rVV10 is usually too narrow, so it needn't be nearer the real one than the gap without."], "caution": "Some of these results are doubtful; see the notes after them.", "values": {"host_band_gap_eV": 2.05, "stable_charges": [2, 1, 0], "further_charges_may_be_stable": true, "transition_levels": [{"charges": "+2/+1", "above_valence_band_eV": 0.75, "below_conduction_band_eV": 1.3}, {"charges": "+1/0", "above_valence_band_eV": 0.82, "below_conduction_band_eV": 1.24}], "formation_energy_with_fermi_level_at_valence_band_top_eV": {"+2": -0.17, "+1": 0.58, "0": 1.4}, "formation_energy_with_fermi_level_in_mid_gap_eV": 1.4, "growth_for_these_energies": {"favours_the_defect": "most", "chemical_potentials_from_elements_at_0_K_eV": {"S": -0.58}, "in_equilibrium_with": ["solid Bi₂S₃ from the Materials Project", "solid SnS from the Materials Project", "solid BS from our own calculations"]}, "opposite_growth": {"chemical_potentials_from_elements_at_0_K_eV": {"S": -0.52}, "in_equilibrium_with": ["solid Bi₂S₃ from the Materials Project", "solid SnB₄S₇ from Alexandria", "solid Sn₂S₃ from the Materials Project"], "adds_to_formation_energy_eV": 0.06}, "unpaired_electrons": {"+2": 0, "+1": 1, "0": 0}, "capture_of_a_carrier": {"charge_before": 1, "captures": "electron", "zero_phonon_line_eV": 1.24, "relaxation_energy_eV": 0.57, "mean_phonon_energy_meV": 17, "huang_rhys_factor": 32.7, "classical_barrier_to_nonradiative_capture_eV": 0.2, "emission_peak_if_radiative_eV": 0.67, "emission_width_at_300_K_eV": 0.41}}, "structure": {"cell": {"a": 5.979, "b": 6.267, "c": 9.124, "beta": 107.63}, "sites": [["Bi", "2a", 0.1919, 0, 0.355], ["Sn", "2a", 0.2301, 0.0724, 0.9426], ["B", "2a", 0.3468, 0.4963, 0.3032], ["S", "2a", 0.0651, 0.4929, 0.3398], ["S", "2a", 0.0967, 0.4801, 0.9218], ["S", "2a", 0.4931, 0.251, 0.2826], ["S", "2a", 0.5035, 0.7403, 0.2988]], "relaxed_in": "r²SCAN+rVV10", "starting_structure": "a guess, made by putting other elements into another crystal's structure, and relaxing or resizing it with learned potentials"}, "ground_state": {"method": "r²SCAN+rVV10", "program": "our DFT code", "energy_above_hull_meV_per_atom": 0, "magnetic_order": "none"}, "notes_on_the_results": {"notes": ["Charges from +2 to 0 were calculated, in a supercell of 56 atoms whose images lie 11.2 Å apart. There, at one mean-value k-point, away from Γ, VASP relaxed nine defect structures with PBEsol, and then, with r²SCAN+rVV10, the best at each charge that the defect held. A relaxation stops, often at its first step in the second functional, once it is predicted to gain under 4 meV more in the first or 8 meV in the second, and that gain is counted. One that runs out of steps may have up to 50 meV left. The size correction (after Kumagai and Oba) uses a static permittivity of 11 to 56 by axis. Of three sites it is on the one that is lowest at a charge of +2, by 0.67 and 0.76 eV in PBEsol. Its other charges were started only there, and on another site its levels may differ. Of the four sites that S has, only three were calculated.", "Aligned by the mean electrostatic potential, HSE06's valence-band top lies 0.22 eV below r²SCAN+rVV10's, and its conduction-band bottom 0.16 eV above r²SCAN+rVV10's, whose gap is 1.67 eV with the supercell's settings. These values leave out spin–orbit coupling, which narrows the ground state's gap by 0.18 eV. Unless it is said below, a deep level stays put while those edges move, so its depth changes by that edge's shift.", "At a charge of +2, one Sn atom nearby moves 1.1 Å away from the site, and then has 4 S at 2.63 to 3.08 Å. At a charge of +1, with one unpaired electron and 77% of the atoms' spin on one Bi, one Sn atom nearby moves 1.1 Å away from the site, and then has 4 S at 2.65 to 3.17 Å. At a charge of 0, one Sn atom nearby moves 1.1 Å away from the site, and then has 4 S at 2.65 to 3.19 Å.", "At a charge of +1 the defect can capture an electron from the conduction-band bottom, which frees 1.24 eV. The atoms then move, by 6.9 amu^½ Å in mass-weighted distance, and give 0.57 eV to phonons, so the emission peaks at 0.67 eV. Of that relaxation, 0.16 eV is the correction for the cell's size, mostly for the ions' polarisation beyond it. The motion and its forces are only those within the cell. By the forces that set off that motion, the phonons' mean energy is 17 meV, and so the Huang–Rhys factor is 33. That makes the band 0.23 eV wide at half its height in the cold, and 0.41 eV at 300 K. The two states' parabolas cross 0.20 eV up, which is the classical barrier to capture without light. Any error in HSE06's gap passes into these energies. Stiff modes rule the phonons' mean energy, so the Huang–Rhys factor is a lower bound. In our tests in GaN, this method's emission peaks were 0.15 to 0.9 eV too low.", "No run was made at a negative charge, since the search stops where PBEsol shows no level of the defect's own for more electrons, so such a state isn't ruled out.", "A separate search, for the crystal's doping limits, found this defect lower, with a formation energy at the valence-band top of 3.05 eV at a charge of −1 and 4.24 eV at −2, though perhaps on another site. So a stable charge or a level may be missing or wrong here.", "With the Fermi level less than 0.09 eV above the valence-band top its energy is below zero, so it would form until it had pushed the Fermi level back.", "The charge +1 is stable by only 0.03 eV, which is within this method's error, so it may not be stable at all. Only the nearest neighbours are listed, so longer bonds may be left out."]}, "run_times": {"this_property": ["Our DFT code, r²SCAN single point, 2 runs (14 atoms): 10 s (30 k-points) and 26 s (120 k-points) on 4 vCPUs (AMD EPYC).", "Our DFT code, r²SCAN single point with band energies (14 atoms, 30 k-points, bands at 100 k-points): 16 s on 16 vCPUs (AMD EPYC).", "Our DFT code, r²SCAN single point with band energies, 2 runs (14 atoms, 30 k-points): 22 s (bands at 35 k-points) and 26 s (bands at 40 k-points) on 4 vCPUs (AMD EPYC).", "Our DFT code, HSE06 single point with band energies (14 atoms, 30 k-points, bands at 5 k-points): 88 s on 16 vCPUs (AMD EPYC).", "Our DFT code, r²SCAN single point with band energies (14 atoms, 60 k-points, bands at 4 k-points): 20 s on 4 vCPUs (AMD EPYC).", "Our DFT code, r²SCAN DFPT Γ-point phonons, permittivity and Born charges with their ground state (14 atoms, 60 k-points, further k-points of its own for the field's response): 61 s on 16 vCPUs (AMD EPYC).", "Our DFT code, r²SCAN DFPT Γ-point phonons with their ground state (14 atoms, 200 k-points): 87 s on 16 vCPUs (AMD EPYC).", "pydefect, finite-size charge corrections, 9 runs: 2 to 3 s each on 4 vCPUs, summing to 24 s.", "Its runs, timed or not, include those on the perfect crystal, and any on an element, but not those behind its hull of competing phases."]}}